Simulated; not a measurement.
{"formula": "Y2MnCuC", "space_group": "P4/mmm", "property": "electric field gradients and quadrupole couplings", "method": {"name": "r²SCAN", "program": "dft", "known_error": "In our tests on 74 crystals, none a known magnet or with a U, 83 quadrupole couplings lay typically 10% from the measured ones, but small ones can be far off, and in four salts with nearly degenerate d orbitals Fe's Mössbauer splittings were mostly 1.6 to 3 times too large."}, "notes": ["The gradients are for atoms at rest. Vzz is the tensor's principal value of largest size. A coupling is the size of eQVzz/h, for the isotope's tabulated quadrupole moment Q (Stone, IAEA, INDC(NDS)-0833, 2021).", "The gradients are those of the magnetic state, whose order, uneven filling of the orbitals or slight distortion can give a site a gradient or an asymmetry that the structure's symmetry forbids. Where it makes a site's atoms differ, the largest is given. An NQR line leaves out the hyperfine field of that order, which would split it.", "The remaining notes are on the crystal's structure and ground state.", "r²SCAN can give a metal moments that are too large, or that the real one lacks, and can choose the wrong order."], "caution": "Some of these results are doubtful; see the notes after them.", "values": {"sites": {"Y": {"Vzz_1e21_V_per_m2": -19.0, "asymmetry": 0.19}, "Mn": {"Vzz_1e21_V_per_m2": -20.0, "asymmetry": 0.0, "isotope": "55Mn", "quadrupole_coupling_size_MHz": 159, "highest_NQR_line_MHz": 47.8}, "Cu": {"Vzz_1e21_V_per_m2": 0.45, "asymmetry": 0.0, "Vzz_axis": "along c", "isotope": "63Cu", "quadrupole_coupling_size_MHz": 2.4, "highest_NQR_line_MHz": 1.2}, "C": {"Vzz_1e21_V_per_m2": -1.2, "asymmetry": 0.0}}}, "structure": {"cell": {"a": 4.913, "c": 3.872}, "sites": [["Y", "2e", 0, 0.5, 0.5], ["Mn", "1a", 0, 0, 0], ["Cu", "1c", 0.5, 0.5, 0], ["C", "1b", 0, 0, 0.5]], "relaxed_in": "r²SCAN", "starting_structure": "a calculated one from the Alexandria database"}, "ground_state": {"method": "r²SCAN", "program": "dft", "energy_above_hull_meV_per_atom": 16, "magnetic_order": "antiferromagnetic"}, "notes_on_the_results": {"notes": ["At Cu, a coarser mesh of k-points changes the gradient by 7%.", "By Löwdin's projections, Cu's d orbitals hold 9.73 electrons, and dxy + dx²−y² − (dxz + dyz)/2 − dz² is 0.00, with z along the axis of Vzz. These counts move charge from anions to cations, so they compare only between sites with like neighbours, and to about 0.03 electron. A positive imbalance makes Vzz more positive, but uneven p orbitals, which aren't counted, often outweigh it.", "At Y, Mn and C, a coarser mesh of k-points may change the gradient by up to a quarter, or by 0.04 × 10²¹ V/m² where it is small."]}, "run_times": {"this_property": ["r²SCAN single point with electric field gradients, 2 runs (10 atoms, spin-polarised): 21 s (972 k-points) and 45 s (2,016 k-points) on 16 vCPUs (AMD EPYC).", "r²SCAN single point (10 atoms, 490 k-points, spin-polarised): 21 s on 16 vCPUs (AMD EPYC).", "Together these used 23 vCPU-minutes."]}}